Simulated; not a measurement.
{"material": "amorphous In₈₀W₂₀ oxide", "family": "amorphous oxide semiconductors", "design": {"base": "In", "second": "W", "second_percent": 20, "third": null, "third_percent": 0, "fourth": null, "fourth_percent": 0}, "nominal_atomic_percent": {"In": 28.57, "O": 64.29, "W": 7.14}, "method": "One cell of this glass, which learned potentials quenched from the melt and DFT then relaxed. One cell's values scatter about the glass's. Springs kept the hot anions from pairing. So fast a quench leaves more disorder than a real glass has, and the composition may really crystallise or unmix. VASP then calculated the cells in r²SCAN+rVV10 at one k-point, without spin. A cell counts as relaxed if no force is over 0.15 eV/Å. A learned potential proposes how the ions follow a strain or a field, and directions in which it slides are pinned. That can leave one cell's modulus a fifth too high. The moduli are Voigt's averages, an upper bound. Neighbours are counted within 1.32 times the cation's usual distance to its three nearest anions, and their means are over the cations. The mean bond length averages each kind of bond's median. The formation energy is from the elements' crystals and molecules, whose runs had their own cutoff and k-meshes, with no correction. The electrons' responses are plain r²SCAN's. ε∞ is from our DFT code, by perturbation theory on a 3×3×3 mesh, with the cells as VASP had relaxed them. The ions' part of κ is VASP's, with Born charges from a finite field at one k-point. The spectrum is VASP's, of independent electrons on a 3×3×3 mesh, with the empty bands raised by HSE06's shift. Tauc's line is fitted where α is 30,000 to 200,000 per cm, and no gap is given where it ends well below the cells' lowest transitions. The index is at 633 nm, from our DFT code's ε∞, with that spectrum's dispersion.", "check_against_measurements": {"summary": "Against measurements on dense films and bulk glasses of oxides and oxynitrides, this method's mean error, and its root-mean-square error in a change, were: density 1% low and 5% (45 cases); Young's modulus 18% low and 21% (29 cases); index 1% high and 3% (34 cases); dielectric constant κ 3% low and 37% (76 cases); Tauc gap 13% low and 23% (31 cases, and 1 with no value). Over amorphous materials of all sorts, they were 1% high and 2% for 50 bond lengths, and 1% high and 13% for 53 coordination numbers. No formation energy or thermal conductivity was compared. Those cases had ε∞ from VASP's finite field at one k-point, so the index and κ with our DFT code's ε∞ haven't been compared with measurements.", "properties": {"density": {"bar": "met", "least_change_taken_as_resolved": "12%"}, "Young's modulus": {"bar": "missed, with an error in a change of 21% (23% among films), against a bar of 11% and 64% for predicting no change", "least_change_taken_as_resolved": "26%"}, "refractive index": {"bar": "missed, with an error in a change of 4.1% among films, against a bar of 3.5% and 19% for predicting no change", "least_change_taken_as_resolved": "7%"}, "dielectric constant κ": {"bar": "missed, with an error in a change of 37% (45% among films), against a bar of 15% and 90% for predicting no change", "least_change_taken_as_resolved": "57%"}, "mean bond length": {"bar": "missed, with an error in a change of 2.7% among films, against a bar of 2% and 22% for predicting no change", "least_change_taken_as_resolved": "4%"}, "mean coordination number": {"bar": "missed, with an error in a change of 13% (15% among films), against a bar of 10% and 69% for predicting no change", "least_change_taken_as_resolved": "17%"}}}, "atoms_in_the_cell": {"In": 28, "O": 63, "W": 7}, "density_g_per_cm3": 6.808, "youngs_modulus_gpa": 95.917, "mean_coordination": 5.486, "mean_bond_length_angstrom": 2.081, "formation_energy_ev_per_atom": -1.92, "static_dielectric_constant": 14.695, "refractive_index": 2.106, "tauc_gap_ev": 3.151, "bulk_modulus_gpa": 90.906, "shear_modulus_gpa": 36.218, "electronic_dielectric_constant": 4.221, "hse06_gap_between_levels_at_gamma_ev": 3.06, "failures": [], "structure_from_the_learned_potential": {"cubic_cell_side_angstrom": 11.058, "positions_angstrom": {"In": [[10.821, 8.238, 4.306], [4.627, 10.481, 8.163], [5.396, 4.891, 3.809], [10.297, 6.018, 6.664], [4.741, 5.37, 0.57], [7.343, 4.102, 7.029], [2.267, 7.511, 2.292], [2.813, 10.254, 4.973], [7.045, 1.258, 8.393], [0.625, 4.755, 3.445], [9.846, 8.247, 0.991], [5.693, 1.365, 5.28], [9.497, 3.54, 9.227], [6.578, 9.423, 0.11], [0.543, 1.1, 2.877], [3.239, 2.793, 2.901], [9.208, 0.609, 0.001], [3.713, 7.783, 9.992], [4.07, 10.698, 2.335], [5.567, 8.582, 3.843], [9.986, 8.67, 8.854], [8.793, 3.044, 4.489], [7.576, 9.057, 6.39], [5.545, 1.808, 0.069], [7.506, 6.554, 9.428], [1.681, 8.912, 7.504], [8.349, 6.225, 3.99], [4.401, 3.238, 8.497]], "O": [[8.481, 5.068, 10.73], [4.293, 1.533, 1.619], [0.802, 8.705, 1.339], [9.715, 1.537, 3.469], [6.386, 10.851, 7.029], [1.208, 3.055, 2.445], [7.131, 2.402, 1.323], [4.832, 10.742, 4.464], [7.298, 4.496, 4.883], [10.046, 4.863, 4.848], [10.536, 6.999, 10.323], [1.469, 0.528, 9.732], [3.452, 8.841, 3.43], [2.423, 0.654, 3.517], [10.254, 9.826, 10.514], [8.431, 10.636, 1.829], [8.074, 8.335, 8.26], [3.75, 7.218, 0.927], [3.636, 7.795, 7.757], [2.359, 6.083, 9.847], [9.167, 7.516, 5.558], [5.806, 2.624, 6.955], [1.178, 6.68, 3.865], [0.172, 7.51, 7.711], [3.844, 4.776, 2.399], [9.319, 2.673, 0.093], [7.42, 1.233, 4.097], [2.98, 10.502, 7.034], [1.233, 9.063, 5.473], [7.603, 9.527, 4.254], [10.332, 10.217, 3.687], [6.609, 4.914, 1.519], [9.064, 4.266, 2.546], [10.945, 10.371, 7.704], [1.68, 3.536, 5.019], [1.781, 8.921, 9.668], [2.7, 2.558, 7.481], [4.234, 6.104, 5.228], [5.526, 6.535, 10.028], [5.689, 8.189, 5.998], [0.292, 4.215, 10.03], [7.403, 3.203, 9.004], [1.028, 5.681, 1.308], [8.709, 2.392, 6.487], [6.464, 6.07, 7.328], [9.011, 10.887, 5.94], [4.085, 5.128, 7.689], [4.639, 3.616, 10.506], [0.833, 4.725, 7.24], [9.59, 7.366, 2.803], [8.056, 8.03, 10.983], [7.141, 0.318, 10.496], [5.76, 9.577, 1.956], [2.813, 10.354, 0.71], [0.133, 0.4, 0.99], [4.997, 9.391, 9.821], [8.92, 5.258, 8.025], [6.405, 6.727, 3.503], [9.109, 0.822, 8.712], [10.853, 2.461, 7.949], [0.367, 1.414, 5.912], [4.954, 1.26, 9.154], [4.752, 2.948, 4.306]], "W": [[1.267, 10.346, 10.904], [10.07, 0.78, 7.083], [0.794, 5.782, 10.607], [8.079, 3.919, 1.074], [8.61, 10.912, 3.584], [4.743, 6.582, 6.854], [1.218, 3.07, 6.694]]}}, "structure_relaxed_by_dft": {"cubic_cell_side_angstrom": 11.036, "positions_angstrom": {"In": [[10.806, 8.222, 4.289], [4.618, 10.457, 8.141], [5.388, 4.884, 3.793], [10.297, 5.997, 6.65], [4.726, 5.364, 0.578], [7.316, 4.108, 7.022], [2.266, 7.481, 2.299], [2.807, 10.235, 4.974], [7.038, 1.252, 8.378], [0.594, 4.739, 3.397], [9.82, 8.244, 0.997], [5.673, 1.367, 5.274], [9.482, 3.511, 9.195], [6.567, 9.408, 0.12], [0.533, 1.074, 2.887], [3.2, 2.805, 2.919], [9.196, 0.611, 0.005], [3.705, 7.765, 9.968], [4.058, 10.701, 2.341], [5.544, 8.567, 3.842], [9.968, 8.659, 8.835], [8.771, 3.03, 4.482], [7.57, 9.029, 6.378], [5.54, 1.808, 0.081], [7.495, 6.538, 9.406], [1.669, 8.905, 7.494], [8.333, 6.206, 3.984], [4.389, 3.227, 8.484]], "O": [[8.449, 5.066, 10.724], [4.276, 1.559, 1.628], [0.797, 8.698, 1.359], [9.681, 1.523, 3.463], [6.383, 10.824, 7.013], [1.173, 3.029, 2.417], [7.129, 2.383, 1.341], [4.828, 10.714, 4.472], [7.284, 4.481, 4.877], [10.041, 4.818, 4.865], [10.512, 6.986, 10.304], [1.474, 0.533, 9.703], [3.436, 8.825, 3.435], [2.42, 0.665, 3.527], [10.236, 9.813, 10.493], [8.41, 10.581, 1.81], [8.05, 8.322, 8.256], [3.744, 7.214, 0.93], [3.608, 7.79, 7.733], [2.368, 6.058, 9.824], [9.153, 7.495, 5.55], [5.795, 2.623, 6.942], [1.171, 6.649, 3.877], [0.174, 7.489, 7.703], [3.803, 4.79, 2.408], [9.306, 2.678, 0.102], [7.394, 1.223, 4.076], [2.961, 10.503, 7.029], [1.221, 9.054, 5.463], [7.581, 9.482, 4.243], [10.316, 10.195, 3.655], [6.586, 4.891, 1.555], [9.078, 4.269, 2.55], [10.918, 10.363, 7.683], [1.716, 3.534, 4.962], [1.764, 8.897, 9.658], [2.72, 2.521, 7.425], [4.217, 6.09, 5.213], [5.517, 6.521, 10.01], [5.67, 8.173, 6.005], [0.291, 4.194, 9.994], [7.384, 3.2, 9.001], [1.012, 5.666, 1.31], [8.68, 2.362, 6.483], [6.453, 6.06, 7.321], [8.996, 10.85, 5.905], [4.074, 5.114, 7.68], [4.642, 3.615, 10.49], [0.881, 4.729, 7.202], [9.581, 7.328, 2.797], [8.033, 8.004, 10.972], [7.135, 0.319, 10.47], [5.741, 9.571, 1.96], [2.821, 10.335, 0.712], [0.134, 0.411, 0.983], [4.993, 9.37, 9.799], [8.913, 5.238, 8.006], [6.393, 6.721, 3.502], [9.115, 0.864, 8.7], [10.853, 2.476, 7.893], [0.362, 1.425, 5.859], [4.942, 1.253, 9.143], [4.749, 2.946, 4.291]], "W": [[1.268, 10.332, 10.887], [10.048, 0.8, 7.047], [0.793, 5.764, 10.577], [8.07, 3.91, 1.083], [8.58, 10.876, 3.576], [4.726, 6.575, 6.838], [1.244, 3.074, 6.641]]}}, "run_times": ["melt and quench on the learned potential PET-MAD-S 1.6, 6 runs (98 atoms): 2,209 to 6,097 s each on 16 vCPUs (AMD EPYC, Intel Xeon).", "r²SCAN response to a field in our DFT code, 4 runs (98 atoms): 31 to 35 s each on one H100."]}